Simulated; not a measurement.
{"kind": "a ferroelectric domain wall in a random alloy", "material": "Hf₀.₉₁₇La₀.₀₄₂Ta₀.₀₄₂O₂", "phase": "the polar orthorhombic phase (Pca2₁), with its long axis a, its polar and spacer layers of oxygen stacked along b, and its polar axis c. Its non-polar parent is taken as the cubic fluorite", "condition": "on its own relaxed lattice", "wall": "180° wall on (010), with the tetragonal pattern kept and the polar layers in register", "domains": "B is A under the operation (−a,b,−c) about a cation's site of the cubic fluorite. The tetragonal pattern is the oxygen columns' alternating shift along a.", "route": "As the wall moves, each oxygen stays within its own tetrahedron of cations.", "method": "Plane-wave PAW DFT at 0 K, with no applied field and no zero-point energy, in the DFT code, whose builds are named with the runs below. The main method is r²SCAN+rVV10, on whose forces the structures were relaxed. The periodic cell has 216 sites and two walls, and is 45 Å long. It holds one random arrangement (number 1), with the guests spread evenly over the planes, and its lattice is the single domain's, relaxed in the host's shape. The wall's energy is the mean of four walls, from two cells in which the domains have changed places, so that the alloy's local preference for either domain cancels. One wall was then put at four places, 5.0 Å apart, which climbing elastic bands join. The learned potential PET-MAD proposed starts and steps. It relaxed 6 shaken copies of each single domain, 11 of each place of the wall and several starting paths for each band, and DFT tried the lowest. A copy of a single domain in which a row had reversed wasn't counted, though in a rich alloy one can be lower. The values in r²SCAN, PBEsol, LDA and HSE06 are single points on the main method's structures, stretched as each one's lattice of the pure host is, which tend to agree better than separate relaxations would. At this wall the LDA can favour the form halfway through a step, where it usually has no point. So its barriers, which count from a band's ends, can lie far under its highest climbs, as they did by 21 to 69% in three alloys that are rich in Zr. In a rich alloy the pure host's stretch leaves the other methods under stress. The DFT code's energies are on a shifted 2×2×1 k-mesh, at a cutoff of 540 eV (510 in HSE06). Its search for lower electronic states was on for each of those points, which were closed shells, without spin. No mean is given in the LDA.", "numerical_checks": "One arrangement in a small cell is only a sample. Along one series of AlScN the wall's energy strayed from a smooth trend by up to about 20%. Barriers hold only for the cell that is named, since in AlN eight lone defects' effects on one changed by 100% of their mean size, on average, in a cell of twice the area.", "series": ["The 180° wall on (010), with the tetragonal pattern kept and the polar layers in register, moving so that each oxygen stays within its own tetrahedron of cations, in HfO₂ alloyed with La and Ta in the ratio 1:1, in arrangement 1, changing the share of its Hf that is replaced", "The 180° wall on (010), with the tetragonal pattern kept and the polar layers in register, moving so that each oxygen stays within its own tetrahedron of cations, in HfO₂ with about 8% of its Hf replaced, in arrangement 1, changing the guests"], "lab_check": "No measured wall energy, barrier or binding energy was found for HfO₂ or ZrO₂, so these values are unchecked. Of the first twelve 180° walls calculated in Hf₀.₅Zr₀.₅O₂, the main method's lowest is the one that is locally Pbca, which is the one that has been imaged (PMC8814215). That is a weak test, since earlier calculations agree. A preprint's line scans find more La at two of HfO₂'s walls than in the domains (arXiv:2603.15041), and our mark, set beforehand, was that La paired with a vacancy binds by over 0.05 eV at more than half of the walls. It does so at four of the six that were calculated, one of them by only 0.07 eV, and the other two give no binding, since the vacancy hops. That too is weak, as it tests only a sign, and our rule for telling a hop was settled after those runs.", "doubts": ["Some of these results are doubtful; see the notes after them."], "wall_energy_mJ_per_m2": {"r²SCAN+rVV10": 370, "r²SCAN": 320, "PBEsol": 342, "HSE06": 300}, "mean_barrier_of_the_three_steps_in_both_directions_mJ_per_m2": {"r²SCAN+rVV10": 103, "r²SCAN": 99, "PBEsol": 91, "HSE06": 92}, "frame": "The wall lies in the xy plane, with the domain A above it and B below, and a step moves it upwards, so that B grows. From the non-polar parent, A's cations are shifted against its anions towards +x, and B's towards −x, and at a 90° wall both towards +z as well. A row is a line of atoms along x.", "steps": [{"band": 1, "cations_beside_the_oxygens_that_move": {"Hf": 8}, "barrier_upwards_and_downwards_eV": {"r²SCAN+rVV10": [0.44, 0.189], "r²SCAN": [0.445, 0.193], "PBEsol": [0.409, 0.191], "HSE06": [0.435, 0.177]}}, {"band": 2, "cations_beside_the_oxygens_that_move": {"Hf": 7, "La": 1}, "barrier_upwards_and_downwards_eV": {"r²SCAN+rVV10": [0.058, 0.384], "r²SCAN": [0.076, 0.328], "PBEsol": [0.02, 0.296], "HSE06": [0.055, 0.262]}}, {"band": 3, "cations_beside_the_oxygens_that_move": {"Hf": 7, "Ta": 1}, "barrier_upwards_and_downwards_eV": {"r²SCAN+rVV10": [0.576, 0.397], "r²SCAN": [0.533, 0.412], "PBEsol": [0.512, 0.381], "HSE06": [0.492, 0.412]}}], "in_r²SCAN+rVV10": {"lattice_Å": {"a": 5.247, "b": 5.047, "c": 5.064}, "shift_between_the_domains_as_a_share_of_the_pure_host's": 0.993, "wall's_area_in_the_cell_Å2": 53.1, "pure_host's_wall_energy_mJ_per_m2": 420, "bonds_and_charges": {"about": "An ion's neighbours are the counter-ions within 1.27 times the mean of its three shortest bonds.", "in_a_single_domain": {"O": {"least_and_most_Bader_charge": [-1.38, -1.28]}, "Hf": {"ions_by_number_of_neighbours": {"7": 66}, "shortest_mean_longest_bond_Å": [1.963, 2.148, 2.377], "least_and_most_Bader_charge": [2.71, 2.74]}, "La": {"ions_by_number_of_neighbours": {"7": 3}, "shortest_mean_longest_bond_Å": [2.232, 2.382, 2.47], "least_and_most_Bader_charge": [2.15, 2.15]}, "Ta": {"ions_by_number_of_neighbours": {"7": 3}, "shortest_mean_longest_bond_Å": [1.896, 2.067, 2.215], "least_and_most_Bader_charge": [3.04, 3.04]}}, "within_2.9_Å_of_the_walls": {"O": {"least_and_most_Bader_charge": [-1.38, -1.3]}, "Hf": {"ions_by_number_of_neighbours": {"6": 6, "7": 9}, "shortest_mean_longest_bond_Å": [1.956, 2.138, 2.57], "least_and_most_Bader_charge": [2.7, 2.74]}, "Ta": {"ions_by_number_of_neighbours": {"6": 1}, "shortest_mean_longest_bond_Å": [1.912, 2.002, 2.123], "least_and_most_Bader_charge": [3.04, 3.04]}}}}, "gap_on_the_k-mesh,_which_misses_Γ,_in_a_single_domain_and_with_the_walls_eV": {"r²SCAN+rVV10": [3.79, 3.92], "HSE06": [4.84, 5.0]}, "structure_in_r²SCAN+rVV10": {"about": "The atoms within 2.9 Å of the plane where the domains were joined, in Å.", "cell": [[5.064, 5.247, 0.0], [-5.064, 5.247, 0.0], [-0.001, -0.619, 45.757]], "atoms": ["O 1.837 1.977 -2.875", "O 1.857 4.642 -2.304", "O 4.362 3.521 -2.397", "O 1.828 7.211 -2.893", "O -3.198 4.621 -2.334", "O -0.691 3.523 -2.354", "Hf 0.117 0.007 -1.263", "Hf 2.709 2.851 -1.261", "Hf 0.104 5.227 -1.223", "Hf -2.354 2.852 -1.312", "O 1.389 1.074 0.046", "O -1.027 6.828 -0.399", "O 1.211 3.671 -0.095", "O 3.790 4.332 -0.119", "O 1.353 6.289 0.133", "O -1.088 1.595 -0.321", "O -3.831 3.642 -0.117", "O -1.276 4.256 0.022", "Hf -0.080 2.616 1.153", "Hf -2.762 4.945 1.307", "Hf 0.020 7.781 1.146", "Hf 2.388 4.927 1.290", "O 0.571 1.480 2.679", "O -1.664 5.665 2.765", "O 0.796 4.158 2.400", "O 3.232 3.037 1.793", "O 0.716 6.866 2.856", "O -4.383 4.192 2.314", "O -1.897 2.999 2.129"]}, "notes_on_the_results": {"doubts": ["One of those two cells sheared by 0.6 Å, so a layer of it may have turned towards the monoclinic phase."]}, "run_times": ["r²SCAN+rVV10 relaxation of the unit cell, with starts or steps proposed by the learned potential PET-MAD, and its Berry phases (12 atoms): 73 s on 8 vCPUs (AMD EPYC).", "r²SCAN+rVV10 relaxations and elastic bands of a clean wall in the DFT code, with starts or steps proposed by the learned potential PET-MAD (108 atoms): 2,751 s on 8 vCPUs (AMD EPYC).", "r²SCAN+rVV10 single points, with a search for lower electronic states (108 atoms): 905 s on 8 vCPUs (AMD EPYC).", "r²SCAN+rVV10 relaxations of the alloy's two single domains, in the DFT code, with starts or steps proposed by the learned potential PET-MAD (216 atoms): 1,865 s on 16 vCPUs (Intel Xeon).", "r²SCAN+rVV10 relaxations of the alloy with the wall at one place, in the DFT code, with starts or steps proposed by the learned potential PET-MAD, 5 runs (216 atoms): 378 to 1,277 s each on 16 vCPUs (AMD EPYC, Intel Xeon).", "r²SCAN+rVV10 elastic bands of one step of the wall, in the DFT code, with starts or steps proposed by the learned potential PET-MAD, 3 runs (216 atoms): 2,691 to 8,929 s each on 16 vCPUs (Intel Xeon).", "r²SCAN+rVV10 single points, with a search for lower electronic states (216 atoms): 4,779 s on 16 vCPUs (Intel Xeon).", "r²SCAN relaxation of the unit cell, with starts or steps proposed by the learned potential PET-MAD, and its Berry phases (12 atoms): 61 s on 8 vCPUs (AMD EPYC).", "r²SCAN single points, with a search for lower electronic states (216 atoms): 3,004 s on 16 vCPUs (AMD EPYC).", "PBEsol relaxation of the unit cell, with starts or steps proposed by the learned potential PET-MAD, and its Berry phases (12 atoms): 63 s on 8 vCPUs (AMD EPYC).", "PBEsol single points, with a search for lower electronic states (216 atoms): 860 s on 16 vCPUs (AMD EPYC).", "LDA relaxation of the unit cell, with starts or steps proposed by the learned potential PET-MAD, and its Berry phases (12 atoms): 55 s on 8 vCPUs (AMD EPYC).", "LDA single points, with a search for lower electronic states (216 atoms): 2,870 s on 16 vCPUs (Intel Xeon).", "HSE06 relaxation of the unit cell, with starts or steps proposed by the learned potential PET-MAD (12 atoms): 63 s on 8 vCPUs (AMD EPYC).", "HSE06 single points, with a search for lower electronic states (216 atoms): 12,729 s on 32 vCPUs (AMD EPYC)."]}